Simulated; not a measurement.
{"formula": "LaPtIn6", "space_group": "P4/mmm", "property": "plasma frequency and Fermi velocity", "method": {"name": "r²SCAN", "program": "The DFT code and BoltzTraP2 26.3.1", "known_error": "In our tests on 28 metals, its plasma frequencies missed the measured ones by 13% in the median and were mostly too high, most of all in the magnets Fe and FeSn, at 1.7 and 2.6 times the measured."}, "notes": ["BoltzTraP2 interpolated the bands from 660 irreducible k-points. The sums over the Fermi surface are at 300 K, without spin–orbit coupling. The plasma frequency is Drude's, unscreened. All electrons are taken to have one mean free path λ, which isn't calculated. Correlations that make electrons heavier are left out."], "structure": {"cell": {"a": 4.684, "c": 9.189}, "sites": [["La", "1a", 0, 0, 0], ["Pt", "1b", 0, 0, 0.5], ["In", "2h", 0.5, 0.5, 0.1466], ["In", "4i", 0, 0.5, 0.3352]], "relaxed_in": "r²SCAN", "starting_structure": "a calculated one from the Alexandria database"}, "values": {"plasma_frequency_eV": 4.26, "rms_fermi_velocity_1e5_m_per_s": 7.63, "resistivity_times_mean_free_path_1e-16_ohm_m2": 22.4, "lowest_plasma_frequency_eV": 3.49, "highest_plasma_frequency_eV": 4.59, "resistivity_times_mean_free_path_along_best_axis_1e-16_ohm_m2": 19.8, "resistivity_times_mean_free_path_along_worst_axis_1e-16_ohm_m2": 30.1}, "ground_state": {"method": "r²SCAN", "program": "dft", "energy_above_hull_meV_per_atom": 48, "magnetic_order": "none"}, "notes_on_the_results": {"notes": ["The plasma frequency is 4.59 eV in the ab plane and 3.49 along c, with a root mean square of 4.26. On their own k-mesh, these sums have 0.30 states per eV and atom at the Fermi level.", "The resistivity times λ is 19.8 × 10⁻¹⁶ Ω m² in the ab plane and 30.1 along c, with a harmonic mean of 22.4."]}, "run_times": {"this_property": ["r²SCAN single point with band energies, 2 runs (8 atoms, 216 k-points): 15 s (bands at 50 k-points) and 21 s (bands at 108 k-points) on 4 vCPUs (Intel Xeon).", "r²SCAN single point with band energies, 5 runs (8 atoms, 216 k-points): from 11 s to 19 s (both of those: bands at 320 k-points) on 16 vCPUs, summing to 67 s.", "BoltzTraP2, band interpolation and Boltzmann transport, 4 runs (8 atoms): from 6 s (4 bands, 50 irreducible k-points) to 10 s (5 bands, 660 irreducible k-points) on 4 vCPUs (AMD EPYC), summing to 32 s.", "Together these used 22 vCPU-minutes."]}}